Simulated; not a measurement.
{"formula": "Ba4CaCu2Fe4F28", "space_group": "C2", "property": "band gap and magnetic moments under pressure", "method": {"name": "r²SCAN+U (U = 2.5 eV on Fe), from cells of slightly less and more volume with the shape and atoms relaxed, at 0 K", "program": "dft", "known_error": "In our tests of r²SCAN on nine mostly stiff crystals without moments, the gap's dE/d ln V was on average 1.0 eV from the measured one and its dE/dP 7 meV per GPa, though a soft crystal's error per GPa can be many times that, and those tests say nothing of a magnet's slopes."}, "notes": ["The remaining notes are on the crystal's structure and ground state.", "In our tests on five chlorides and bromides, the gap in r²SCAN with a U was up to 1.5 eV too narrow. We have tested no fluoride, whose gap may be several eV too narrow.", "r²SCAN+U can choose the wrong magnetic order, or give one to a crystal that really has none."], "caution": "Some of these results are doubtful; see the notes after them.", "structure": {"cell": {"a": 13.804, "b": 5.347, "c": 14.753, "beta": 91.68}, "sites": [["Ba", "4c", 0.1942, 0, 0.3797], ["Ba", "4c", 0.1924, 0.0808, 0.8615], ["Ca", "2a", 0, 0.6115, 0], ["Cu", "4c", -0.0058, 0.5308, 0.7496], ["Fe", "4c", 0.1118, 0.0219, 0.6214], ["Fe", "4c", 0.1183, 0.0485, 0.1222], ["F", "4c", 0.017, 0.0639, 0.4084], ["F", "4c", 0.013, 0.9711, 0.9099], ["F", "4c", 0.0503, 0.4798, 0.8631], ["F", "4c", 0.0643, 0.5729, 0.3573], ["F", "4c", 0.0711, 0.8178, 0.7325], ["F", "4c", 0.0853, 0.2421, 0.2286], ["F", "4c", 0.1249, 0.3293, 0.0419], ["F", "4c", 0.1484, 0.7495, 0.5511], ["F", "4c", 0.1029, 0.316, 0.7078], ["F", "4c", 0.1175, 0.7443, 0.1977], ["F", "4c", 0.1586, 0.8261, 0.0251], ["F", "4c", 0.1714, 0.2332, 0.5361], ["F", "4c", 0.237, 0.9964, 0.6887], ["F", "4c", 0.2505, 0.0834, 0.1613]], "relaxed_in": "r²SCAN+U (U = 2.5 eV on Fe)", "starting_structure": "a calculated one from the Materials Project"}, "values": {"gap_slope_with_pressure_meV_per_GPa": -22.1, "gap_slope_with_log_volume_eV": 0.96, "least_direct_gap_slope_with_log_volume_eV": 0.99, "log_moment_slope_with_log_volume": -0.02, "hydrostatic_bulk_modulus_GPa": 43.6}, "ground_state": {"method": "r²SCAN+U", "program": "dft", "energy_above_hull_meV_per_atom": 46, "band_gap_eV": 0.81, "magnetic_order": "antiferromagnetic"}, "notes_on_the_results": {"notes": ["With 2% less and more volume (steps of 0.02 in ln V), and the shape and atoms relaxed, in the same magnetic order, the pressure changes by +0.95 and −0.80 GPa, which is a bulk modulus of 43.6 GPa. Each 1% of volume changes a by 0.31%, b by 0.21% and c by 0.47%, and the angles too.", "The r²SCAN+U gap changes by −16 meV when squeezed and by +22 meV when stretched, so dE/d ln V is 0.96 eV and dE/dP is −22.1 meV per GPa.", "The least direct gap changes by −17 meV when squeezed and by +23 meV when stretched, so its dE/d ln V is 0.99 eV and its dE/dP is −22.6 meV per GPa.", "The integral of the spin density's size, which is 0.55 μB per atom, changes by +0.03% when squeezed and by −0.05% when stretched, so d ln m/d ln V is −0.02.", "A slope of under 1 eV in the volume is within the method's error, so even its sign is unsure.", "The remaining notes are on the crystal's structure and ground state.", "The crystal's relaxation moved far from the starting structure."]}, "run_times": {"this_property": ["r²SCAN+U relaxation in a fixed cell, 9 runs (78 atoms, 40 k-points, spin-polarised): from 11 min (6 steps) to 17 min (8 steps) on 16 vCPUs (Intel Xeon), summing to 2.0 h.", "r²SCAN+U single point with band energies, 3 runs (78 atoms, 40 k-points, bands at 47 k-points, spin-polarised): 8.4 to 10 min each on 16 vCPUs (Intel Xeon), summing to 28 min.", "Together these used 40 vCPU-hours."]}}